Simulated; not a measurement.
{"formula": "CdZn4Te4S", "space_group": "Imm2", "property": "Seebeck coefficient against doping and temperature", "of": {"carriers": "electrons"}, "method": {"name": "Boltzmann equation at a constant relaxation time, on r²SCAN's bands with spin–orbit coupling and without rVV10", "program": "The DFT code and BoltzTraP2 26.3.1", "known_error": "In our only tests with gaps over 1 eV in r²SCAN, on three oxides and TiCoSb, whose gaps reach 2.2 eV, it fell short of all 14 measured coefficients, typically by a third. Our checks add no k-points between the lines that a note describes, so a value can occasionally be off by several times what they show, above all where many bands cross near an edge, as in a supercell."}, "notes": ["Each mass is that of one parabolic band with as many electrons and the same conductivity or Seebeck coefficient.", "The values without an axis are for grains of all orientations side by side.", "While one sign of carrier conducts, the coefficient depends on how the relaxation time changes with energy, and not on its length. The second set of values has scattering in proportion to the density of states, which in doped crystals missed measurements by more, nearly always falling short, and sometimes had the wrong sign.", "Doping only moves the Fermi level in the static crystal's bands, which is crude at 10²¹ per cm³. Phonon drag and polarons are left out, and whether the crystal can be so doped or so heated isn't calculated.", "The remaining notes are on the crystal's structure and ground state.", "The gap in r²SCAN+rVV10 is typically 20 to 30% too narrow, by our tests.", "With spin–orbit coupling a gap in r²SCAN+rVV10 is usually too narrow, so it needn't be nearer the real one than the gap without."], "caution": "Some of these results are doubtful; see the notes after them.", "structure": {"cell": {"a": 4.276, "b": 21.19, "c": 6.039}, "sites": [["Cd", "2a", 0, 0, 0], ["Zn", "4d", 0, 0.2031, 0.0543], ["Zn", "4d", 0, 0.4078, 0.0528], ["Te", "4d", 0, 0.1009, 0.3018], ["Te", "4d", 0, 0.3045, 0.3023], ["S", "2b", 0, 0.5, 0.2638]], "relaxed_in": "r²SCAN+rVV10", "starting_structure": "a calculated one, made by putting other elements into a structure from the Materials Project or the Crystallography Open Database and relaxing it with the learned potential PET-OMat"}, "values": {"net_doping_per_cm3": [1e+18, 1e+19, 1e+20, 1e+21], "seebeck_coefficient_microvolt_per_K": {"300 K": [-231, -81, -26, null], "600 K": [-322, -146, -59, null], "900 K": [-384, -200, -92, null]}, "seebeck_coefficient_with_scattering_by_density_of_states_microvolt_per_K": {"300 K": [-183, -45, 11, null], "600 K": [-264, -92, 13, null], "900 K": [-316, -132, 3, null]}, "seebeck_coefficient_by_axis_microvolt_per_K": {"a": {"300 K": [-231, -81, -29, null], "600 K": [-322, -146, -70, null], "900 K": [-386, -203, -113, null]}, "b": {"300 K": [-232, -82, -23, null], "600 K": [-323, -146, -49, null], "900 K": [-382, -197, -76, null]}, "c": {"300 K": [-231, -81, -26, null], "600 K": [-322, -146, -58, null], "900 K": [-383, -199, -87, null]}}, "conductivity_over_relaxation_time_1e18_per_ohm_m_s": {"300 K": [0.21, 1.9, 12, null], "600 K": [0.19, 1.7, 11, null], "900 K": [0.17, 1.6, 11, null]}, "conductivity_over_relaxation_time_by_axis_1e18_per_ohm_m_s": {"a": {"300 K": [0.2, 1.8, 11, null], "600 K": [0.18, 1.7, 11, null], "900 K": [0.16, 1.5, 11, null]}, "b": {"300 K": [0.21, 1.9, 12, null], "600 K": [0.19, 1.7, 11, null], "900 K": [0.17, 1.6, 10, null]}, "c": {"300 K": [0.22, 1.9, 12, null], "600 K": [0.2, 1.8, 12, null], "900 K": [0.18, 1.7, 11, null]}}, "undoped_seebeck_coefficient_microvolt_per_K": {"900 K": -475}, "undoped_seebeck_coefficient_with_scattering_by_density_of_states_microvolt_per_K": {"900 K": -770}, "undoped_seebeck_coefficient_by_axis_microvolt_per_K": {"a": {"900 K": -231}, "b": {"900 K": -744}, "c": {"900 K": -525}}, "undoped_conductivity_over_relaxation_time_1e18_per_ohm_m_s": {"900 K": 0.00068}, "undoped_conductivity_over_relaxation_time_by_axis_1e18_per_ohm_m_s": {"a": {"900 K": 0.00077}, "b": {"900 K": 0.00057}, "c": {"900 K": 0.00068}}, "undoped_carriers_of_each_sign_per_cm3": {"900 K": 3200000000000000.0}, "fermi_level_above_the_conduction_band_bottom_eV": {"300 K": [0.0, 0.12, 0.45, null], "600 K": [-0.06, 0.1, 0.42, null], "900 K": [-0.15, 0.06, 0.39, null]}, "conductivity_mass_in_electron_masses": {"300 K": [0.14, 0.15, 0.24, null], "600 K": [0.15, 0.16, 0.25, null], "900 K": [0.17, 0.18, 0.26, null]}, "seebeck_mass_in_electron_masses": {"300 K": [0.13, 0.13, 0.19, null], "600 K": [0.13, 0.14, 0.22, null], "900 K": [0.14, 0.15, 0.24, null]}, "highest_power_factor_over_relaxation_time_1e10_W_per_m_K2_s": {"300 K": 1.4, "600 K": 5.5, "900 K": 12}, "doping_at_that_power_factor_per_cm3": {"300 K": 4e+18, "600 K": 2e+20, "900 K": 2e+20}, "seebeck_coefficient_at_that_power_factor_microvolt_per_K": {"300 K": -136, "600 K": -60, "900 K": -84}, "with_a_coefficient_of_at_least_100_microvolt_per_K": {"highest_power_factor_over_relaxation_time_1e10_W_per_m_K2_s": {"600 K": 3.7, "900 K": 8.2}, "doping_at_that_power_factor_per_cm3": {"600 K": 1e+19, "900 K": 7e+19}, "seebeck_coefficient_at_that_power_factor_microvolt_per_K": {"600 K": -136, "900 K": -100}}, "gap_of_these_bands_eV": 1.38}, "ground_state": {"method": "r²SCAN+rVV10", "program": "dft", "energy_above_hull_meV_per_atom": 28, "magnetic_order": "none"}, "notes_on_the_results": {"notes": ["The bands have a gap of 1.38 eV, against a gap of 1.57 eV without spin–orbit coupling.", "Within 0.3 eV of their bottom, the conduction bands have minima at Γ (one valley).", "The sums count the calculated bands' states within 1.2 eV of the band edges, with BoltzTraP2's limit on the Fermi function's argument (fd._FD_XMAX) set to 60. For the second set, our script finds the mean squared velocity at each energy in bins of 0.005 meV, on up to eight randomly shifted k-meshes.", "BoltzTraP2 interpolated the bands from 202 k-points that symmetry leaves distinct, and misses further points near the edges by about 2 meV. The crystal's lattice planes lie up to 10.6 Å apart, so each k-point near a band edge was put on a line of 16 across the zone, at right angles to those planes. As a check, the sums were repeated with lines of half as many, and with a Fourier series that is smoother from one line to the next, each time with other random shifts. That changes the given tables of Seebeck coefficients and conductivities by 2% or less, with a coefficient's size taken as at least 86 μV/K and at most 500.", "The undoped values hang on the gap, and the coefficient above all on the assumption that electrons and holes have the same relaxation time. At 900 K they hold only for a perfect crystal, since a real one's defects can outnumber so few carriers. At 300 and 600 K so few carriers cross the gap that they aren't given.", "A null Seebeck coefficient at one doping is where the Fermi level would lie over 0.5 eV beyond the gap, which wasn't calculated.", "The highest power factor is sought among the dopings of 10¹⁷ to 10²¹ per cm³ that give the coefficient the carriers' own sign, and leave the Fermi level within 0.5 eV of the gap. At 600 and 900 K it is still rising at one of those limits. At 600 and 900 K its coefficient is under 100 μV/K in size, so the carriers' own conduction of heat would leave a poor thermoelectric."]}, "run_times": {"this_property": ["r²SCAN single point (10 atoms, 36 k-points): 5 s on 4 vCPUs (AMD EPYC 9R45).", "r²SCAN single point (10 atoms, 200 k-points): 8 s on 16 vCPUs (Intel Xeon).", "r²SCAN single point with band energies, 2 runs (10 atoms, 36 k-points): 15 s (bands at 4 k-points) and 32 s (bands at 60 k-points) on 4 vCPUs (Intel Xeon).", "r²SCAN+SOC single point with band energies, 3 runs (10 atoms, 36 k-points): from 19 s (bands at 21 k-points) to 29 s (bands at 57 k-points) on 16 vCPUs (AMD EPYC), summing to 71 s.", "r²SCAN+SOC single point with band energies (10 atoms, 36 k-points, bands at 118 k-points): 4.6 min on 4 vCPUs (Intel Xeon).", "BoltzTraP2, band interpolation and Boltzmann transport, 3 runs (10 atoms, 14 bands): from 15 s to 17 s (both of those: 202 irreducible k-points) on 4 vCPUs (AMD EPYC), summing to 48 s.", "BoltzTraP2, band interpolation and search for valleys (10 atoms, 14 bands, 90 irreducible k-points): 3 s on 4 vCPUs (Intel Xeon).", "Together these used 46 vCPU-minutes."]}}